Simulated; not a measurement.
{"formula": "MgHg2Se2S", "space_group": "Cmc2_1", "property": "Seebeck coefficient against doping and temperature", "of": {"carriers": "electrons"}, "method": {"name": "Boltzmann equation at a constant relaxation time, on HSE06's bands with spin–orbit coupling, as our own script fitted them to its levels and r²SCAN's", "program": "The DFT code and BoltzTraP2 26.3.1", "known_error": "In our tests on 16 doped crystals with gaps under 1 eV in r²SCAN, it missed 66 measured coefficients by 20 μV/K in the median, and nine in ten by under 70."}, "notes": ["BoltzTraP2 interpolated the bands from 128 k-points that symmetry leaves distinct, and misses further points near the edges by about 1 meV.", "Each mass is that of one parabolic band with as many electrons and the same conductivity or Seebeck coefficient.", "The values without an axis are for grains of all orientations side by side.", "While one sign of carrier conducts, the coefficient depends on how the relaxation time changes with energy, and not on its length. The second set of values has scattering in proportion to the density of states, which in doped crystals missed measurements by more, nearly always falling short, and sometimes had the wrong sign.", "The highest power factor is sought among the dopings of 10¹⁷ to 10²¹ per cm³ that give the coefficient the carriers' own sign, and leave the Fermi level within 0.5 eV of the gap.", "Doping only moves the Fermi level in the static crystal's bands, which is crude at 10²¹ per cm³. Phonon drag and polarons are left out, and whether the crystal can be so doped or so heated isn't calculated.", "The remaining notes are on the crystal's structure and ground state.", "Without spin–orbit coupling, a narrow gap in r²SCAN+rVV10 of a compound of Sb, Te, Hg or Tl can be too wide as well as too narrow."], "caution": "Some of these results are doubtful; see the notes after them.", "values": {"net_doping_per_cm3": [1e+18, 1e+19, 1e+20, 1e+21], "seebeck_coefficient_microvolt_per_K": {"300 K": [-231, -81, -23, null], "600 K": [-321, -145, -45, null], "900 K": [-378, -193, -67, null]}, "seebeck_coefficient_with_scattering_by_density_of_states_microvolt_per_K": {"300 K": [-181, -46, -5, null], "600 K": [-264, -94, -11, null], "900 K": [-316, -134, -20, null]}, "seebeck_coefficient_by_axis_microvolt_per_K": {"a": {"300 K": [-230, -80, -22, null], "600 K": [-320, -144, -45, null], "900 K": [-377, -192, -66, null]}, "b": {"300 K": [-231, -81, -23, null], "600 K": [-321, -144, -45, null], "900 K": [-378, -192, -67, null]}, "c": {"300 K": [-232, -82, -23, null], "600 K": [-322, -146, -46, null], "900 K": [-380, -195, -69, null]}}, "conductivity_over_relaxation_time_1e18_per_ohm_m_s": {"300 K": [0.21, 1.9, 13, null], "600 K": [0.19, 1.8, 13, null], "900 K": [0.18, 1.7, 12, null]}, "conductivity_over_relaxation_time_by_axis_1e18_per_ohm_m_s": {"a": {"300 K": [0.22, 2.0, 13, null], "600 K": [0.2, 1.9, 13, null], "900 K": [0.18, 1.7, 13, null]}, "b": {"300 K": [0.21, 1.9, 13, null], "600 K": [0.19, 1.8, 12, null], "900 K": [0.17, 1.6, 12, null]}, "c": {"300 K": [0.21, 1.9, 13, null], "600 K": [0.19, 1.8, 13, null], "900 K": [0.18, 1.7, 13, null]}}, "undoped_seebeck_coefficient_microvolt_per_K": {"900 K": -552}, "undoped_seebeck_coefficient_with_scattering_by_density_of_states_microvolt_per_K": {"900 K": -672}, "undoped_seebeck_coefficient_by_axis_microvolt_per_K": {"a": {"900 K": -557}, "b": {"900 K": -538}, "c": {"900 K": -563}}, "undoped_conductivity_over_relaxation_time_1e18_per_ohm_m_s": {"900 K": 0.0029}, "undoped_conductivity_over_relaxation_time_by_axis_1e18_per_ohm_m_s": {"a": {"900 K": 0.003}, "b": {"900 K": 0.0029}, "c": {"900 K": 0.0029}}, "undoped_carriers_of_each_sign_per_cm3": {"900 K": 1.5e+16}, "fermi_level_above_the_conduction_band_bottom_eV": {"300 K": [0.01, 0.12, 0.47, null], "600 K": [-0.06, 0.1, 0.46, null], "900 K": [-0.14, 0.06, 0.45, null]}, "conductivity_mass_in_electron_masses": {"300 K": [0.13, 0.15, 0.22, null], "600 K": [0.15, 0.16, 0.22, null], "900 K": [0.16, 0.17, 0.23, null]}, "seebeck_mass_in_electron_masses": {"300 K": [0.12, 0.13, 0.16, null], "600 K": [0.13, 0.13, 0.16, null], "900 K": [0.14, 0.14, 0.17, null]}, "highest_power_factor_over_relaxation_time_1e10_W_per_m_K2_s": {"300 K": 1.4, "600 K": 3.8, "900 K": 6.8}, "doping_at_that_power_factor_per_cm3": {"300 K": 4e+18, "600 K": 1e+19, "900 K": 2e+19}, "seebeck_coefficient_at_that_power_factor_microvolt_per_K": {"300 K": -131, "600 K": -135, "900 K": -134}, "gap_of_these_bands_eV": 1.21}, "structure": {"cell": {"a": 12.689, "b": 7.304, "c": 6.915}, "sites": [["Mg", "4a", 0, 0.1529, 0], ["Hg", "8b", 0.1619, 0.3232, 0.4789], ["Se", "8b", 0.1591, 0.3288, 0.8652], ["S", "4a", 0, 0.1498, 0.3524]], "relaxed_in": "r²SCAN+rVV10", "starting_structure": "a calculated one from the Alexandria database"}, "ground_state": {"method": "r²SCAN+rVV10", "program": "dft", "energy_above_hull_meV_per_atom": 85, "magnetic_order": "none"}, "notes_on_the_results": {"notes": ["The bands are r²SCAN's, corrected by a fit to HSE06's own levels at 38 k-points. Near the edges the fit misses a point that is left out of it by about 4 meV, on average.", "The bands have a gap of 1.21 eV, against a gap of 0.76 eV in r²SCAN with spin–orbit coupling.", "Within 0.3 eV of their bottom, the conduction bands have minima at Γ (one valley).", "The undoped values hang on the gap, and the coefficient above all on the assumption that electrons and holes have the same relaxation time. At 900 K they hold only for a perfect crystal, since a real one's defects can outnumber so few carriers. At 300 and 600 K the gap is too wide for the sums to give them.", "A null Seebeck coefficient at one doping is where the Fermi level would lie over 0.5 eV beyond the gap, which wasn't calculated."]}, "run_times": {"this_property": ["r²SCAN single point, 2 runs (12 atoms): 12 s (36 k-points) and 21 s (120 k-points) on 4 vCPUs.", "r²SCAN single point with band energies, 2 runs (12 atoms, 72 k-points): 14 s (bands at 4 k-points) and 34 s (bands at 84 k-points) on 4 vCPUs (AMD EPYC).", "r²SCAN+SOC single point with band energies, 6 runs (12 atoms, 72 k-points): from 26 s (bands at 25 k-points) to 67 s (bands at 62 k-points) on 16 vCPUs, summing to 3.5 min.", "Gaussian-process model of a hybrid's correction to the bands, 3 runs: 1 to 2 s each on 4 vCPUs (Intel Xeon), summing to 4 s.", "HSE06+SOC single point with band energies, 5 runs (12 atoms, 3×3×3 k-mesh, bands at 6 k-points, light settings): 2.7 to 3.1 min each on 32 vCPUs (AMD EPYC), summing to 14 min.", "BoltzTraP2, band interpolation and Boltzmann transport (12 atoms, 14 bands, 128 irreducible k-points): 7 s on 4 vCPUs (Intel Xeon).", "BoltzTraP2, band interpolation and search for valleys (12 atoms, 14 bands, 128 irreducible k-points): 6 s on 4 vCPUs (Intel Xeon).", "Together these used 8.7 vCPU-hours."]}}